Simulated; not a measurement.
{"formula": "Ba2MgB2S6", "space_group": "C2/m", "property": "surface energy and band edges", "of": {"face": "(2 0 -1)", "termination": "S, with B at 1.53 Å beneath it as cut"}, "method": {"name": "r²SCAN on a slab, with HSE06 for the band edges that are marked so", "program": "dft", "known_error": "In our tests on ten faces, ionisation energies were on average 0.4 eV off in HSE06 and 0.8 in r²SCAN, and up to 1.1 and 1.7 too low (MgO), and seven faces' affinities 0.3 and 0.4 eV off on average, and up to 0.9 and 1.2; the surface energy is untested."}, "notes": ["The band edges are the crystal's own, and leave out the face's states in the gap.", "The cut isn't flat, but goes round some atoms.", "The cut breaks 17.5 Ba–S (3.33 to 3.35 Å) and 4.4 Mg–S (2.75 Å) bonds per nm², for the two new faces together.", "The slab is bare and stoichiometric. A learned potential (PET-OMat) chose its cut and starting positions, from which r²SCAN relaxed it, with its middle held. A reconstruction may have been missed.", "The remaining notes are on the crystal's structure and ground state.", "The gap in r²SCAN is typically 20 to 30% too narrow, by our tests."], "structure": {"cell": {"a": 11.452, "b": 6.45, "c": 7.671, "beta": 118.28}, "sites": [["Ba", "4i", 0.2078, 0, 0.7048], ["Mg", "2a", 0, 0, 0], ["B", "4i", 0.4462, 0, 0.2342], ["S", "4i", 0.272, 0, 0.1652], ["S", "8j", 0.0383, 0.2572, 0.2775]], "relaxed_in": "r²SCAN", "starting_structure": "a calculated one from the Alexandria database", "slab": {"atoms": 33, "thickness_A": 16.4, "surface_cell": {"a": 6.45, "b": 7.77, "gamma": 65.5}}}, "values": {"surface_energy_J_per_m2": 0.59, "ionisation_energy_eV": 6.39, "electron_affinity_eV": 4.24, "ionisation_energy_hse06_eV": 6.82, "electron_affinity_hse06_eV": 4.08, "gap_at_face_eV": 1.41, "filled_surface_states_above_valence_top_eV": 0.75, "tensile_surface_stress_averaged_over_directions_N_per_m": -0.7, "outer_atoms_move_out_from_slab_middle_A": {"S": -0.48}}, "ground_state": {"method": "r²SCAN", "program": "dft", "energy_above_hull_meV_per_atom": 38, "magnetic_order": "none"}, "notes_on_the_results": {"notes": ["Another cut of this face gives 0.48 J/m²."]}, "run_times": {"this_property": ["The learned potential PET-OMat, first guess at the structure, which DFT may not use (11 atoms): 9 s on 4 vCPUs (AMD EPYC).", "The learned potential PET-OMat, screening and relaxations of candidate slabs, 3 runs (at most 128 atoms): from 65 s (1 face) to 6.0 min (12 faces) on 16 vCPUs (AMD EPYC), summing to 8.9 min.", "r²SCAN relaxation in a fixed cell, 8 runs (9 k-points, cell with vacuum): from 9 s (22 atoms, 5 steps) to 23 s (44 atoms, 6 steps) on 16 vCPUs, summing to 2.0 min.", "r²SCAN single point, 10 runs: from 8 s (11 atoms, 4×4×4 k-mesh) to 46 s (22 atoms, 16 k-points, cell with vacuum) on 4 vCPUs, summing to 3.5 min.", "r²SCAN single point, 5 runs (cell with vacuum): from 10 s (33 atoms, 12 k-points) to 16 s (33 atoms, 16 k-points) on 16 vCPUs (AMD EPYC), summing to 68 s.", "r²SCAN single point with band energies, 4 runs (cell with vacuum): from 20 s to 60 s (both of those: 33 atoms, 16 k-points, bands at 13 k-points) on 16 vCPUs, summing to 2.2 min.", "r²SCAN single point with band energies, 2 runs (11 atoms, bands at 1 k-point): 7 s (30 k-points) and 8 s (36 k-points) on 4 vCPUs (Intel Xeon).", "HSE06 single point with band energies (11 atoms, 36 k-points, bands at 3 k-points): 10 s on 16 vCPUs (AMD EPYC).", "HSE06 single point, 4 runs (4 k-points, cell with vacuum): from 14 s (22 atoms) to 32 s (33 atoms) on 16 vCPUs (AMD EPYC), summing to 81 s.", "Together these used 4.5 vCPU-hours.", "These runs were for 4 cuts of its faces together."]}}